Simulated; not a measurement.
{"formula": "SrTiSiO5", "space_group": "C2/c", "property": "spin–orbit splittings at the band edges", "method": {"name": "r²SCAN with spin–orbit coupling", "program": "dft", "known_error": "In our tests on 11 semiconductors with no atom heavier than tellurium, r²SCAN's split-off energies were typically 5% under the measured ones (in Carrier and Wei, arXiv:cond-mat/0403409), while its gaps are usually too narrow, and its spin splittings have had only one test against measurement (Sakano et al., arXiv:1205.3005)."}, "notes": ["The bands, and so the gap, were made self-consistent with spin–orbit coupling, with no atom moved.", "The crystal has an inversion, which with time reversal keeps every level twofold, so no band's spins are split.", "Coordinates of k are in the reciprocal axes of the conventional cell.", "The remaining notes are on the crystal's structure and ground state.", "In a wide-gap oxide of Ti, V, Nb, Ta, Mo or W, the gap in r²SCAN is typically 0 to 15% below the measured edge of absorption, by our tests."], "structure": {"cell": {"a": 6.701, "b": 8.917, "c": 7.115, "beta": 113.64}, "sites": [["Sr", "4e", 0, 0.3314, 0.25], ["Ti", "4a", 0, 0, 0], ["Si", "4e", 0, 0.6858, 0.25], ["O", "4e", 0, 0.0611, 0.25], ["O", "8f", 0.0929, 0.2091, 0.6133], ["O", "8f", 0.1892, 0.4262, 0.9047]], "relaxed_in": "r²SCAN", "starting_structure": "a calculated one from the Alexandria database"}, "values": {"r²SCAN_gap_without_the_coupling_eV": 3.33, "r²SCAN_gap_with_the_coupling_eV": 3.33, "valence_top_at": "near k = (0.42, 0, −0.17)", "conduction_bottom_at": "Γ", "valence_spin_splitting_meV": 0, "valence_spin_splitting_coefficient_α_eV_Å": 0, "conduction_spin_splitting_meV": 0, "conduction_spin_splitting_coefficient_α_eV_Å": 0}, "ground_state": {"method": "r²SCAN", "program": "dft", "energy_above_hull_meV_per_atom": 4, "magnetic_order": "none"}, "notes_on_the_results": {"notes": ["Without the coupling, neither edge is a threefold level that lies clear of the other bands, so no split-off energy is given."]}, "run_times": {"this_property": ["r²SCAN+SOC single point with band energies (16 atoms, 48 k-points, with a search for the band edges over many further k-points): 10 s on 16 vCPUs (AMD EPYC)."]}}